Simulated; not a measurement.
{"series": "Guests put into the same voids of amorphous Ru₅₀Zr₅₀, in which only the guest changes", "guest": "Nb", "host": "amorphous Ru₅₀Zr₅₀", "what": "One extra Nb atom, put in turn into each cell's roomiest void and the roomiest that lies 4.5 Å or more from that, and the lowest way that was found out of the place in which it comes to rest. That can be the site of a host atom, which it has pushed away. These are single hops, often uphill or with neighbours moving too, and not a path across the film.", "method": "Plane-wave PAW DFT in our DFT code, in neutral cells at the host's own lattice, with a Gaussian smearing of 0.1 eV and no vibrational terms. r²SCAN relaxed the atoms to about 0.025 eV/Å, and ran climbing-image elastic bands to 0.06, at the one k-point (¼, ¼, ¼) and without the program's default test that a top has only one unstable direction. Its energies are single points with a search for lower electronic states, on a shifted 2×2×2 mesh, with a smooth cutoff centred on 510 eV, and are extrapolated to no smearing. PBEsol and RPBE have the same structures, scaled to the host's volume in that functional, with no relaxation or search of their own, so a very low barrier can come out negative. They start from r²SCAN's state, or for a foreign guest from V to Ni afresh, with a moment on it.", "search": "The learned potential PET-MAD-S 1.6 let the guest fall, up to six times, to any lower state that it found within 2 Å or behind a barrier under 0.3 eV. It then pulled it in up to 16 directions until it rested in a well 2 Å or more away, and relaxed up to six of those paths. r²SCAN ran up to four of the lowest. From r²SCAN's start, another learned potential then made bands to up to 32 points around the guest, and r²SCAN ran up to three of the lowest. Where r²SCAN met a lower start, both searches proposed again from there, for up to six rounds in all. r²SCAN's lowest band from the last start that moves the guest 1.8 Å or more is given, with any that ends in a well preferred. In 1 of the voids a like guest's result pointed to a much lower path or site, so its path, or its whole structure with this guest in its place, was tried too, with more rounds from any lower start. ", "definitions": "The solution energy is the cell's with the guest, less the host's and that of an atom of the guest's element. Where the host relaxed to a lower state once the guest was taken out, that state is the reference (host_settled_by_eV). The barrier is the path's top over its start, and the top over the element is the sum of those two. Any settling of the glass along the path counts in its top and end. An element's reference is its crystal, relaxed in each functional: body-centred cubic Nb. A rate is (kT/h) exp(−barrier/kT), with that prefactor assumed, for a guest that is already at the start. It ignores the hop back, and so is no rate of diffusion. Neighbours lie within 0.45 Å of the sum of the two covalent radii. Charges and volumes are Bader's, and are null where the program warned of unstable basins at or beside the guest, and for Be, whose charges proved erratic. Moments are Hirshfeld's, and in a host that is otherwise no magnet a small one on the cell alone may be an artefact. atoms_near lists those within 3.6 Å of the guest, by their x, y and z from it in Å. band is at the one k-point, and gives each image's distance of the guest from its start in Å, and its energy in eV. Of the other bands, an unfinished one was usually stopped as too high, so its top is no saddle, and one to no well ends under 0.05 eV below its top. band's_warnings are the program's own codes. estimated_change_at_a_relaxed_volume_eV comes from the pressures and the bulk modulus, and isn't included in any value.", "lab_check": "This missed its check. In 16 scored cases in glasses of metals alone, the main method's mean barrier was on average 48% from the measured activation energy of diffusion (Hahn et al., 1987; Dörner and Mehrer, 1991; Sharma et al., 1994; Faupel et al., 2003; Rigoni et al., 2024), and too low in all, where our mark was 20%. So these single hops' barriers and rates shouldn't be taken for those of long-range diffusion. Changes between guests in one glass were off by a mean of 0.18 eV, or 65% of their measured size, and 8 of the 8 over 0.3 eV had the right sign. Ag's mean barrier in CuZr was 32% over a doubtful measurement that we had set aside beforehand. No solution energy was checked.", "known_errors": "Sites differ, so in nitrides and carbides a case's mean solution energy has a standard error of about 0.24 eV (34% of its typical size), and its mean barrier one of 0.23 eV (18%). In other hosts those are 0.16 eV (26%) and 0.18 eV (16%). A missed path leaves a barrier too high, and a missed site leaves a solution energy too high and usually its barrier too low. A settling of the glass that no run exposed counts as binding, and leaves a solution energy too low. The later rounds of the search lowered the first round's top by over 0.1 eV in 161 of 791 voids. In 5% of hops the motion across the top is chiefly the host's, so the barrier of the guest's own step may differ. In 15 cases, a search twice as hard from another seed moved 90 solution energies by a mean of 0.24 eV (31% of their mean size): 22 down and 14 up by over 0.1 eV, and at worst by 2.0. It moved 88 barriers by a mean of 0.29 eV (22% of their mean size): 22 down and 24 up by over 0.1 eV, and at worst by 2.5. It moved those 15 cases' mean barriers by a mean of 0.16 eV (12% of their mean size). Going from the one k-point to the mesh moved 1309 barriers of voids and vacancies by a mean of 0.05 eV (5% of their mean size), and a 3×3×3 mesh then moved 16 voids' barriers by a mean of 0.02 eV (1% of their mean size). VASP's r²SCAN, on the same structures, differed from 23 barriers by a mean of 0.005 eV (0.5% of their mean size). The test of a top's order left 13 voids' barriers unchanged, 12 of them in metallic glasses. Three more, in trial cells of nitrides, gave no comparison, as the repeat found a lower start. No larger cell was tried.", "the_host": {"cells": "3 periodic cells with no surface, chosen from four or five for a low energy and no strong Bragg peak, though so small a cell can be partly ordered or demixed. Learned potentials quenched them from the melt (NEP89, under 1 GPa, at about 7 and 30 K/ps; PET-MAD-S 1.6 at about 50 K/ps). The learned PET-MAD-S 1.6 annealed each briefly and kept whichever of 570 or more local disturbances, swaps of unlike atoms among them, lowered it, and r²SCAN relaxed it to about zero stress. Such a glass can still settle further, and a deposited film can be more porous, less pure or crystalline.", "atoms_in_a_cell": {"Ru": 50, "Zr": 50}, "in_r²SCAN_without_spin": {"density_g_cm3": 8.82, "one_cell's_rough_bulk_modulus_GPa": 170, "states_at_the_Fermi_level_per_eV_and_atom": 0.71}}, "over_the_voids": {"solution_energy_eV": {"count": 6, "mean": {"r²SCAN": 0.48, "PBEsol": 0.46, "RPBE": 0.45}, "r²SCAN's_range": [-0.22], "r²SCAN's_standard_error": 0.22, "methods'_agreement_beyond_0.05_eV": {"on_each_member's_sign": {"agree": 5, "disagree": 1}, "on_each_pair's_order": {"agree": 14, "disagree": 1}}}, "barrier_eV": {"count": 6, "mean": {"r²SCAN": 1.28, "PBEsol": 1.28, "RPBE": 1.18}, "r²SCAN's_range": [0.52, 2.0], "r²SCAN's_standard_error": 0.23, "methods'_agreement_beyond_0.05_eV": {"on_each_member's_sign": {"agree": 6, "disagree": 0}, "on_each_pair's_order": {"agree": 13, "disagree": 1, "too_close_to_tell": 1}}}, "top_over_the_element_eV": {"count": 6, "mean": {"r²SCAN": 1.76, "PBEsol": 1.75, "RPBE": 1.64}, "r²SCAN's_range": [0.54, 2.78], "r²SCAN's_standard_error": 0.31, "methods'_agreement_beyond_0.05_eV": {"on_each_member's_sign": {"agree": 6, "disagree": 0}, "on_each_pair's_order": {"agree": 15, "disagree": 0}}}}, "voids": [{"cell": 1, "took_the_site_of_a_host_atom": "Ru", "doubts": ["Some of these results are doubtful; see the notes after them."], "solution_energy_eV": {"r²SCAN": 0.34, "PBEsol": 0.11, "RPBE": 0.25}, "barrier_eV": {"r²SCAN": 1.48, "PBEsol": 1.68, "RPBE": 1.46}, "top_over_the_element_eV": {"r²SCAN": 1.81, "PBEsol": 1.79, "RPBE": 1.71}, "end_over_start_eV": {"r²SCAN": 1.43, "PBEsol": 1.54, "RPBE": 1.4}, "barrier_in_VASP_on_the_same_structures_eV": {"r²SCAN": 1.48}, "log10_of_the_hop's_rate_per_s": {"100 °C": {"r²SCAN": -7.0, "PBEsol": -9.8, "RPBE": -6.8, "spread": 3.0}, "400 °C": {"r²SCAN": 2.1, "PBEsol": 0.6, "RPBE": 2.2, "spread": 1.6}}, "in_r²SCAN": {"start's_distance_from_the_void_Å": 1.5, "at_the_start": {"neighbours": {"Ru": {"count": 6, "shortest_Å": 2.53, "mean_Å": 2.93}, "Zr": {"count": 7, "shortest_Å": 2.91, "mean_Å": 3.11}}, "charge_e": 0.43, "volume_Å³": 17.9, "moment_μB": 0.0, "atoms_near": "Ru -0.33 -2.27 1.08; Ru -2.30 0.94 -0.82; Zr 0.86 -2.27 -1.62; Zr 2.80 0.89 0.16; Ru 1.64 -0.71 2.36; Zr 0.82 2.33 -1.67; Ru -0.70 2.88 0.46; Zr -2.18 -1.98 -0.72; Zr -2.70 0.13 1.65; Zr 0.59 1.74 2.58; Ru 2.48 -1.99 0.37; Ru 1.20 -0.18 -3.03; Zr -1.39 0.32 -3.24"}, "host_atoms_displaced_over_1_Å_at_the_start": {"Ru": 1}, "rise_in_the_cell's_pressure_on_insertion_GPa": 1.45, "estimated_change_at_a_relaxed_volume_eV": {"solution_energy": -0.07, "barrier": -0.07}, "at_the_top": {"neighbours": {"Ru": {"count": 6, "shortest_Å": 2.41, "mean_Å": 2.88}, "Zr": {"count": 5, "shortest_Å": 2.84, "mean_Å": 3.02}}, "charge_e": 0.45, "volume_Å³": 18.5, "moment_μB": 0.0}, "moving_most_across_the_top": "the guest", "at_the_end": {"neighbours": {"Ru": {"count": 8, "shortest_Å": 2.66, "mean_Å": 2.95}, "Zr": {"count": 5, "shortest_Å": 2.77, "mean_Å": 2.99}}, "charge_e": 0.45, "volume_Å³": 17.6, "moment_μB": 0.0}, "jump_Å": 2.44, "neighbours_left_behind": 5, "other_atoms_that_moved_over_1_Å": ["Zr 1.9", "Ru 1.6"], "band": [[0.0, 0.0], [0.2, 0.1], [0.3, 0.22], [0.4, 0.33], [0.7, 0.75], [0.9, 1.12], [1.4, 1.45], [1.9, 1.51], [2.3, 1.41], [2.4, 1.34]], "other_bands'_tops_eV": ["1.51", "2.34 (unfinished)", "4.03 (unfinished)"], "moved_with_spin": false, "rise_in_the_cell's_pressure_from_start_to_top_GPa": 0.56}, "notes_on_the_results": {"doubts": ["The end lies under 0.05 eV below the top, on the band or in the single points, so the guest may fall straight back."]}}, {"cell": 1, "solution_energy_eV": {"r²SCAN": 0.71, "PBEsol": 0.93, "RPBE": 0.76}, "barrier_eV": {"r²SCAN": 1.44, "PBEsol": 1.37}, "top_over_the_element_eV": {"r²SCAN": 2.14, "PBEsol": 2.3, "RPBE": 2.03}, "end_over_start_eV": {"r²SCAN": 1.09, "PBEsol": 0.97, "RPBE": 0.96}, "log10_of_the_hop's_rate_per_s": {"100 °C": {"r²SCAN": -6.5, "PBEsol": -5.5, "RPBE": -4.3, "spread": 2.2}, "400 °C": {"r²SCAN": 2.4, "PBEsol": 2.9, "RPBE": 3.6, "spread": 1.2}}, "in_r²SCAN": {"start's_distance_from_the_void_Å": 0.8, "at_the_start": {"neighbours": {"Ru": {"count": 4, "shortest_Å": 2.43, "mean_Å": 2.61}, "Zr": {"count": 8, "shortest_Å": 2.89, "mean_Å": 3.21}}, "charge_e": 0.64, "volume_Å³": 16.8, "moment_μB": 0.0}, "host_atoms_displaced_over_1_Å_at_the_start": {"Ru": 5, "Zr": 3}, "rise_in_the_cell's_pressure_on_insertion_GPa": 2.43, "estimated_change_at_a_relaxed_volume_eV": {"solution_energy": -0.2, "barrier": -0.08}, "at_the_top": {"neighbours": {"Ru": {"count": 4, "shortest_Å": 2.43, "mean_Å": 2.63}, "Zr": {"count": 7, "shortest_Å": 2.99, "mean_Å": 3.18}}, "charge_e": 0.49, "volume_Å³": 17.6, "moment_μB": 0.0, "atoms_near": "Ru -0.88 2.09 0.87; Ru 1.51 -1.98 0.43; Ru 1.36 1.91 -1.10; Ru -2.55 -1.31 -0.78; Zr 0.46 -1.00 -2.79; Zr -2.14 1.23 -1.72; Zr -1.20 -2.41 1.37; Zr 1.22 -0.62 2.69; Zr 3.17 -0.17 -0.84; Zr -2.99 0.08 1.47; Zr 1.95 2.68 1.35"}, "moving_most_across_the_top": "Zr, 3.0 Å from the guest", "at_the_end": {"neighbours": {"Ru": {"count": 5, "shortest_Å": 2.55, "mean_Å": 2.76}, "Zr": {"count": 7, "shortest_Å": 2.84, "mean_Å": 3.2}}, "charge_e": 0.68, "volume_Å³": 16.7, "moment_μB": 0.0}, "jump_Å": 2.35, "neighbours_left_behind": 5, "other_atoms_that_moved_over_1_Å": ["Ru 2.5", "Ru 2.3", "Zr 2.2", "Zr 2.1"], "band": [[0.0, 0.0], [0.1, 0.25], [0.7, 0.61], [1.1, 0.83], [1.2, 0.9], [1.3, 0.72], [1.4, 1.02], [1.5, 1.17], [1.7, 1.44], [2.1, 1.36], [2.4, 1.2]], "other_bands'_tops_eV": ["1.44", "2.64", "1.72 (unfinished)", "2.14 (unfinished)", "2.94 (unfinished)", "4.01 (unfinished)"], "moved_with_spin": false, "rise_in_the_cell's_pressure_from_start_to_top_GPa": 0.47}}, {"cell": 2, "solution_energy_eV": {"r²SCAN": -0.22, "PBEsol": -0.18}, "barrier_eV": {"r²SCAN": 1.56, "PBEsol": 1.52, "RPBE": 1.41}, "top_over_the_element_eV": {"r²SCAN": 1.34, "PBEsol": 1.34, "RPBE": 1.19}, "end_over_start_eV": {"r²SCAN": 1.47, "PBEsol": 1.51, "RPBE": 1.38}, "log10_of_the_hop's_rate_per_s": {"100 °C": {"r²SCAN": -8.2, "PBEsol": -7.6, "RPBE": -6.1, "spread": 2.1}, "400 °C": {"r²SCAN": 1.5, "PBEsol": 1.8, "RPBE": 2.6, "spread": 1.1}}, "in_r²SCAN": {"start's_distance_from_the_void_Å": 1.3, "at_the_start": {"neighbours": {"Ru": {"count": 4, "shortest_Å": 2.4, "mean_Å": 2.67}, "Zr": {"count": 9, "shortest_Å": 2.92, "mean_Å": 3.23}}, "charge_e": 0.38, "volume_Å³": 18.3, "moment_μB": 0.0}, "host_atoms_displaced_over_1_Å_at_the_start": {"Ru": 1}, "rise_in_the_cell's_pressure_on_insertion_GPa": 2.07, "estimated_change_at_a_relaxed_volume_eV": {"solution_energy": -0.14, "barrier": 0.0}, "at_the_top": {"neighbours": {"Ru": {"count": 5, "shortest_Å": 2.44, "mean_Å": 2.75}, "Zr": {"count": 7, "shortest_Å": 2.9, "mean_Å": 3.21}}, "charge_e": 0.44, "volume_Å³": 17.3, "moment_μB": 0.0, "atoms_near": "Ru 0.38 1.61 -1.80; Ru 1.90 -1.11 1.14; Ru -1.14 -1.06 -2.14; Zr -1.28 1.69 1.98; Zr -0.59 -2.85 0.06; Zr 1.60 -1.65 -1.84; Ru -2.87 -0.74 -0.02; Zr 1.76 2.18 0.98; Ru -1.86 -1.10 2.37; Zr -2.32 1.31 -2.19; Zr 0.46 0.03 3.45"}, "moving_most_across_the_top": "Ru, 5.2 Å from the guest", "at_the_end": {"neighbours": {"Ru": {"count": 6, "shortest_Å": 2.41, "mean_Å": 2.75}, "Zr": {"count": 6, "shortest_Å": 2.84, "mean_Å": 3.17}}, "volume_Å³": 15.9, "moment_μB": 0.0}, "jump_Å": 1.96, "neighbours_left_behind": 5, "other_atoms_that_moved_over_1_Å": ["Zr 1.9", "Ru 1.4", "Ru 1.2", "Ru 1.1"], "band": [[0.0, 0.0], [0.1, 0.2], [0.3, 0.65], [0.6, 1.32], [1.1, 1.52], [1.4, 1.51], [1.6, 1.47], [1.7, 1.51], [1.8, 1.53], [1.8, 1.49], [2.0, 1.43]], "other_bands'_tops_eV": ["1.80", "2.18 (unfinished)", "2.30 (unfinished)", "2.37 (unfinished)", "2.43 (unfinished)"], "moved_with_spin": false, "rise_in_the_cell's_pressure_from_start_to_top_GPa": 0.0}}, {"cell": 2, "took_the_site_of_a_host_atom": "Zr", "solution_energy_eV": {"r²SCAN": 0.79, "PBEsol": 0.73, "RPBE": 0.7}, "barrier_eV": {"r²SCAN": 2.0, "PBEsol": 1.95, "RPBE": 1.76}, "top_over_the_element_eV": {"r²SCAN": 2.78, "PBEsol": 2.68, "RPBE": 2.45}, "end_over_start_eV": {"PBEsol": 1.91, "RPBE": 1.7}, "log10_of_the_hop's_rate_per_s": {"100 °C": {"r²SCAN": -14.1, "PBEsol": -13.4, "RPBE": -10.9, "spread": 3.2}, "400 °C": {"r²SCAN": -1.8, "PBEsol": -1.4, "RPBE": 0.0, "spread": 1.8}}, "in_r²SCAN": {"start's_distance_from_the_void_Å": 1.9, "at_the_start": {"neighbours": {"Ru": {"count": 6, "shortest_Å": 2.66, "mean_Å": 3.09}, "Zr": {"count": 9, "shortest_Å": 2.88, "mean_Å": 3.27}}, "charge_e": 0.44, "volume_Å³": 19.0, "moment_μB": 0.0}, "host_atoms_displaced_over_1_Å_at_the_start": {"Ru": 1, "Zr": 3}, "rise_in_the_cell's_pressure_on_insertion_GPa": 1.61, "estimated_change_at_a_relaxed_volume_eV": {"solution_energy": -0.09, "barrier": -0.11}, "at_the_top": {"neighbours": {"Ru": {"count": 2, "shortest_Å": 2.3, "mean_Å": 2.87}, "Zr": {"count": 9, "shortest_Å": 2.62, "mean_Å": 3.06}}, "charge_e": -0.55, "volume_Å³": 22.5, "moment_μB": 0.0, "atoms_near": "Ru -1.99 -0.15 1.16; Zr 1.04 -0.20 -2.40; Zr 2.49 -0.87 1.00; Zr -0.41 1.92 2.20; Zr -1.77 2.43 -0.43; Zr -2.13 -0.33 -2.16; Zr 1.51 2.60 -0.65; Zr -0.24 -2.11 2.39; Zr 0.70 -3.04 -0.70; Ru -0.34 2.15 -2.67"}, "moving_most_across_the_top": "the guest", "at_the_end": {"neighbours": {"Ru": {"count": 3, "shortest_Å": 2.3, "mean_Å": 3.1}, "Zr": {"count": 9, "shortest_Å": 2.6, "mean_Å": 3.02}}, "charge_e": -0.62, "volume_Å³": 22.3, "moment_μB": 0.0}, "jump_Å": 2.37, "neighbours_left_behind": 8, "other_atoms_that_moved_over_1_Å": ["Zr 2.3", "Ru 2.0", "Ru 1.0"], "band": [[0.0, 0.0], [0.2, 0.05], [0.5, 0.18], [0.7, 0.49], [0.9, 0.81], [1.1, 1.09], [1.6, 1.25], [1.5, 1.56], [1.8, 1.87], [2.1, 1.99], [2.4, 1.93]], "other_bands'_tops_eV": ["2.26 (unfinished)", "2.66 (unfinished)", "2.68 (unfinished)", "2.77 (unfinished)", "2.99 (unfinished)"], "moved_with_spin": false, "rise_in_the_cell's_pressure_from_start_to_top_GPa": 0.8}}, {"cell": 3, "solution_energy_eV": {"r²SCAN": 0.02, "PBEsol": -0.07, "RPBE": 0.06}, "barrier_eV": {"r²SCAN": 0.52, "PBEsol": 0.56, "RPBE": 0.55}, "top_over_the_element_eV": {"r²SCAN": 0.54, "PBEsol": 0.49, "RPBE": 0.62}, "end_over_start_eV": {"r²SCAN": 0.35, "PBEsol": 0.17, "RPBE": 0.28}, "log10_of_the_hop's_rate_per_s": {"100 °C": {"r²SCAN": 5.9, "PBEsol": 5.3, "RPBE": 5.4, "spread": 0.6}, "400 °C": {"r²SCAN": 9.3, "PBEsol": 8.9, "RPBE": 9.0, "spread": 0.4}}, "in_r²SCAN": {"start's_distance_from_the_void_Å": 0.7, "at_the_start": {"neighbours": {"Ru": {"count": 6, "shortest_Å": 2.4, "mean_Å": 2.64}, "Zr": {"count": 6, "shortest_Å": 2.8, "mean_Å": 3.05}}, "charge_e": 0.78, "volume_Å³": 14.4, "moment_μB": 0.0}, "host_atoms_displaced_over_1_Å_at_the_start": {"Ru": 9, "Zr": 3}, "rise_in_the_cell's_pressure_on_insertion_GPa": 1.32, "estimated_change_at_a_relaxed_volume_eV": {"solution_energy": -0.06, "barrier": 0.01}, "at_the_top": {"neighbours": {"Ru": {"count": 7, "shortest_Å": 2.51, "mean_Å": 2.71}, "Zr": {"count": 6, "shortest_Å": 3.08, "mean_Å": 3.48}}, "charge_e": 0.94, "volume_Å³": 15.3, "moment_μB": 0.0, "atoms_near": "Ru 1.78 -0.22 1.75; Ru 2.16 0.63 -1.14; Ru -0.82 -1.71 1.71; Ru -2.53 0.37 0.25; Ru 0.48 2.61 0.48; Ru 1.62 -2.47 0.02; Zr -1.39 2.42 -1.31; Zr -1.02 -2.84 -0.64; Ru -2.44 -0.73 -1.91; Zr 1.73 -1.79 -2.49"}, "moving_most_across_the_top": "the guest", "at_the_end": {"neighbours": {"Ru": {"count": 9, "shortest_Å": 2.57, "mean_Å": 2.88}, "Zr": {"count": 5, "shortest_Å": 2.97, "mean_Å": 3.14}}, "charge_e": 0.95, "volume_Å³": 14.6, "moment_μB": 0.0}, "jump_Å": 2.16, "neighbours_left_behind": 4, "other_atoms_that_moved_over_1_Å": ["Zr 2.1", "Zr 1.7", "Ru 1.3", "Ru 1.2", "Zr 1.1"], "band": [[0.0, 0.0], [0.1, 0.49], [0.2, 0.42], [0.5, 0.35], [1.1, 0.4], [1.7], [2.2, 0.36], [2.4, 0.43], [2.4, 0.59], [2.1, 0.32], [2.2, 0.34]], "band's_warnings": ["neb_end_point"], "other_bands'_tops_eV": ["1.04", "1.54", "1.05 (unfinished)", "1.20 (unfinished)", "1.49 (unfinished)"], "moved_with_spin": false, "rise_in_the_cell's_pressure_from_start_to_top_GPa": -0.1}}, {"cell": 3, "took_the_site_of_a_host_atom": "Ru", "barrier_eV": {"PBEsol": 0.63, "RPBE": 0.64}, "end_over_start_eV": {"PBEsol": 0.15}, "log10_of_the_hop's_rate_per_s": {"100 °C": {"r²SCAN": 3.9, "PBEsol": 4.4, "RPBE": 4.2, "spread": 0.5}, "400 °C": {"r²SCAN": 8.2, "PBEsol": 8.5, "RPBE": 8.3, "spread": 0.3}}, "in_r²SCAN": {"start's_distance_from_the_void_Å": 1.9, "at_the_start": {"neighbours": {"Ru": {"count": 4, "shortest_Å": 2.48, "mean_Å": 2.67}, "Zr": {"count": 8, "shortest_Å": 2.91, "mean_Å": 3.19}}, "charge_e": 0.29, "volume_Å³": 19.0, "moment_μB": 0.0, "atoms_near": "Ru -0.79 1.77 1.54; Ru -1.58 1.55 -1.20; Ru 1.14 -2.08 0.93; Zr 1.57 -0.01 -2.45; Zr 0.88 2.76 -0.62; Zr -0.48 -1.09 2.83; Zr -3.05 0.31 0.53; Ru 0.41 -2.43 -1.95; Zr -1.25 -2.92 0.26; Zr -1.85 -1.12 -2.38; Zr 1.76 1.63 2.33"}, "host_atoms_displaced_over_1_Å_at_the_start": {"Ru": 2, "Zr": 1}, "rise_in_the_cell's_pressure_on_insertion_GPa": 1.81, "estimated_change_at_a_relaxed_volume_eV": {"solution_energy": -0.11, "barrier": -0.01}, "at_the_top": {"neighbours": {"Ru": {"count": 4, "shortest_Å": 2.4, "mean_Å": 2.71}, "Zr": {"count": 8, "shortest_Å": 2.91, "mean_Å": 3.22}}, "charge_e": 0.3, "volume_Å³": 18.9, "moment_μB": 0.0}, "moving_most_across_the_top": "Ru, 2.5 Å from the guest", "at_the_end": {"neighbours": {"Ru": {"count": 5, "shortest_Å": 2.49, "mean_Å": 2.78}, "Zr": {"count": 7, "shortest_Å": 2.83, "mean_Å": 3.1}}, "charge_e": 0.41, "volume_Å³": 17.7, "moment_μB": 0.0}, "jump_Å": 2.07, "neighbours_left_behind": 4, "other_atoms_that_moved_over_1_Å": ["Ru 2.3", "Ru 1.1", "Zr 1.0"], "band": [[0.0, 0.0], [0.1, -0.01], [0.6, 0.34], [1.0, 0.8], [1.5, 0.51], [2.2, -0.21], [2.2, -0.17], [1.9, 0.14], [1.9, 0.15], [1.9, 0.41], [2.1, 0.33]], "band's_warnings": ["neb_end_point"], "other_bands'_tops_eV": ["0.80", "1.41 (unfinished)", "1.48 (unfinished)", "3.18 (unfinished)"], "moved_with_spin": false, "rise_in_the_cell's_pressure_from_start_to_top_GPa": 0.06}}], "run_times": ["a search for paths on the learned potential PET-MAD-S 1.6 (101 atoms): 3,223 s on 16 vCPUs (Intel Xeon).", "r²SCAN relaxations and elastic bands in our DFT code, for a guest in a void, 18 runs (101 atoms): 48 to 185 s each on one H100.", "searches for saddles and their ends with a learned potential, and not DFT, 8 runs (101 atoms): 15 to 139 s each on one shared H100.", "searches for lower electronic states, and single points in r²SCAN, PBEsol and RPBE, in our DFT code, 7 runs (100 to 101 atoms): 48 to 152 s each on one H100.", "a search for paths on the learned potential PET-MAD-S 1.6, 3 runs (101 atoms): 1,226 to 1,682 s each on 4 vCPUs (AMD EPYC, Intel Xeon).", "r²SCAN relaxation of an element's crystal in our DFT code (1 atoms): 9 s on 8 vCPUs (AMD EPYC).", "PBEsol relaxation of an element's crystal in our DFT code (1 atoms): 7 s on 8 vCPUs (AMD EPYC).", "RPBE relaxation of an element's crystal in our DFT code (1 atoms): 6 s on 8 vCPUs (AMD EPYC).", "searches for lower electronic states, and single points in r²SCAN, PBEsol and RPBE, in our DFT code, 2 runs (100 atoms): 42 to 43 s each on one H200."]}